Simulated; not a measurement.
{"formula": "Sr2Pd4Ge3Bi", "space_group": "P-4m2", "property": "orbital make-up of the electronic states", "method": {"name": "r²SCAN, with Löwdin's projections of the states", "program": "our DFT code", "known_error": "In our tests on 61 crystals, our DFT code and VASP agreed within 0.05 eV on a centre and 1 point on a share nine times in ten, but another choice of orbitals often changes a share by 10 to 60% of itself, and typically moves a centre by 0.1 eV, or by 0.3 for an early metal's d and 0.7 for a metal's p."}, "notes": ["Our DFT code projects the states on free atoms' orbitals, made orthogonal by Löwdin's method, and our own script averages over energy, so counts and shares are approximate.", "A shell's centre is the mean energy of the middle 80% of its filled states, over all its element's atoms, and its marks are the means around their 10% and 90% points. Its count includes its share of the bonds, so a formally empty shell has one too.", "Energies are from the Fermi level, and states are counted down to −12 eV, or −17 for Ge 4s, Ge 4p, Bi 6s and Bi 6p. A shell may have gaps between its marks, so its centre is a mean and needn't be a level. Weight in a distant band can pull a mark far out, and the centre too.", "Densities of states are of both spins, and are converged to about 5%, except beside narrow peaks and in dips. Those at the Fermi level are averaged over about 0.1 eV, so beside a steep edge they take in its tail.", "The rest of the states lies in shells that aren't named, such as most elements' outer s, or in no orbital, as between the atoms. Most metals' empty p shells aren't projected on, so their neighbours' counts and shares take in part of that weight.", "The empty d shell of Sr is projected on for the shares, and not for the counts.", "The d shell of Sr is wide enough to take in part of the neighbours' states, so its weight at the Fermi level can be too high.", "These states are calculated without spin–orbit coupling, which would split Bi 6p."], "values": {"filled_shells": {"Pd 4d": {"electrons_per_atom": 9.4, "centre_eV": -3.35, "lower_mark_eV": -4.7, "upper_mark_eV": -1.9}, "Ge 4s": {"electrons_per_atom": 1.6, "centre_eV": -8.62, "lower_mark_eV": -9.8, "upper_mark_eV": -2.6}, "Ge 4p": {"electrons_per_atom": 3.0, "centre_eV": -3.0, "lower_mark_eV": -5.1, "upper_mark_eV": -0.4}, "Bi 6s": {"electrons_per_atom": 1.7, "centre_eV": -11.3, "lower_mark_eV": -12.4, "upper_mark_eV": -4.4}, "Bi 6p": {"electrons_per_atom": 3.4, "centre_eV": -3.29, "lower_mark_eV": -6.5, "upper_mark_eV": -0.6}}, "states_at_the_fermi_level_per_eV_per_atom": 0.45, "mean_states_per_eV_per_atom_in_ranges_from_the_fermi_level": {"−1.5 to 0 eV": 0.5, "−0.3 to 0 eV": 0.47, "0 to 0.3 eV": 0.44, "0 to 1.5 eV": 0.39}, "shares_at_the_fermi_level_percent": {"Ge 4p": 38, "Pd 4d": 25, "Sr 4d": 17, "Bi 6p": 8, "Ge 4s": 4, "Bi 6s": 1, "the rest": 7}, "states_at_the_fermi_level_per_eV_per_atom_of_its_element": {"Sr 4d": 0.37, "Pd 4d": 0.28, "Ge 4s": 0.056, "Ge 4p": 0.58, "Bi 6s": 0.058, "Bi 6p": 0.38}}, "structure": {"cell": {"a": 4.493, "c": 10.493}, "sites": [["Sr", "2g", 0, 0.5, 0.2399], ["Pd", "1a", 0, 0, 0], ["Pd", "1b", 0.5, 0.5, 0], ["Pd", "2g", 0, 0.5, 0.651], ["Ge", "1c", 0.5, 0.5, 0.5], ["Ge", "2g", 0, 0.5, 0.8879], ["Bi", "1d", 0, 0, 0.5]], "relaxed_in": "r²SCAN", "starting_structure": "a calculated one from the Alexandria database"}, "ground_state": {"method": "r²SCAN", "program": "our DFT code", "energy_above_hull_meV_per_atom": 60, "magnetic_order": "none"}, "notes_on_the_results": {"notes": ["Within 1.5 eV of the Fermi level the density of states, per eV and atom and averaged over about 0.1 eV, is highest (0.64) at −0.90 eV. Within 1.5 eV of the Fermi level it is lowest (0.28) at +1.30 eV."]}, "run_times": {"this_property": ["Our DFT code, r²SCAN single point with density of states, 2 runs (10 atoms, 256 k-points, 1,575-point k-mesh for the density of states): 37 to 43 s each on 16 vCPUs (AMD EPYC).", "Of these, the runs added for the analysis of the shells (methods run: r²SCAN) used 11 vCPU-minutes.", "Of these, the runs added for the analysis of the Fermi level (methods run: r²SCAN) used 9.9 vCPU-minutes.", "A calculation may also rest on runs that weren't added for it."]}}